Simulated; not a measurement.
{"formula": "Sb8Te9", "space_group": "R-3m", "property": "relaxed structure and formation energy", "method": {"name": "r²SCAN+rVV10", "program": "dft", "known_error": "On layered crystals in our tests, it missed measured formation enthalpies by 0.08 eV per atom and volumes by 1.9% on average. Its competing phases and elements may have used any of our builds. Put on one zero, their energies agreed within 0.13 meV per atom in nine of ten, but about one magnetic run in fifty ended in another state."}, "notes": ["A label such as Sb1 counts that element's sites, in the structure's order.", "The formation energy is relative to rhombohedral Sb and trigonal Te.", "Our list of phases has no other structure of this formula, so none was compared."], "caution": "Some of these results are doubtful; see the notes after them.", "structure": {"cell": {"a": 4.293, "c": 103.94}, "sites": [["Sb", "6c", 0, 0, 0.1179], ["Sb", "6c", 0, 0, 0.174], ["Sb", "6c", 0, 0, 0.3523], ["Sb", "6c", 0, 0, 0.4133], ["Te", "3a", 0, 0, 0], ["Te", "6c", 0, 0, 0.0637], ["Te", "6c", 0, 0, 0.2343], ["Te", "6c", 0, 0, 0.2981], ["Te", "6c", 0, 0, 0.4676]], "relaxed_in": "r²SCAN+rVV10", "before_relaxation": {"source": "a measured one from the Crystallography Open Database", "space_group": "R-3m", "cell": {"a": 4.274, "c": 102.69}, "sites": [["Sb", "6c", 0, 0, 0.1181], ["Sb", "6c", 0, 0, 0.1742], ["Sb", "6c", 0, 0, 0.3528], ["Sb", "6c", 0, 0, 0.4125], ["Te", "3a", 0, 0, 0], ["Te", "6c", 0, 0, 0.0627], ["Te", "6c", 0, 0, 0.2344], ["Te", "6c", 0, 0, 0.2973], ["Te", "6c", 0, 0, 0.4682]]}}, "values": {"formation_energy_eV_per_atom": -0.115, "energy_above_hull_meV_per_atom": 3, "cohesive_energy_eV_per_atom": 2.76, "band_gap_eV": 0.0, "states_at_fermi_level_per_eV_per_atom": 0.011, "unenhanced_sommerfeld_coefficient_mJ_per_K2_per_mol_of_atoms": 0.03, "density_g_per_cm3": 6.37, "volume_Å3_per_atom": 32.54, "magnetic_order": "none", "formation_energy_with_spin_orbit_eV_per_atom": -0.107, "band_gap_with_spin_orbit_eV": 0.0, "states_at_fermi_level_with_spin_orbit_per_eV_per_atom": 0.02, "dimensions_of_bonding": 2, "is_polar": false, "nearest_neighbours_Å": {"Sb–Sb": 2.91, "Sb–Te": 3.0}, "neighbours": {"Sb1, Sb3 and Sb4": "6 Te at 3.00 to 3.17 Å [SbTe₆ octahedron, angles 85 to 92°]", "Sb2": "3 Sb at 2.91 Å and 3 Te at 3.59 Å", "Te1 and Te3": "6 Sb at 3.16 to 3.17 Å", "Te2 and Te4": "3 Sb at 3.00 Å", "Te5": "6 Sb (3 at 3.01 and 3 at 3.59 Å)"}, "lowest_mixture_of_other_formulas": [{"formula": "Sb2Te3", "space_group": "R-3m", "share_of_atoms": 0.882, "formation_energy_eV_per_atom": -0.134, "structure_is_from": "the Materials Project"}, {"formula": "Sb", "share_of_atoms": 0.118}], "energy_above_that_mixture_meV_per_atom": 3}, "measured": ["Measured at an unlisted temperature: a = 4.274 Å and c = 102.690 Å (Poudeu and Kanatzidis, Chemical Communications, 2005; COD 7113354). The relaxed volume is 2.1% larger. In the measured cell, the relaxed fractional coordinates put every atom within 0.11 Å of its measured place.", "Measured: volume 31.85 Å³/atom (293 K, diffraction)."], "notes_on_the_results": {"notes": ["DFT reaches this structure both by itself and after a learned potential has taken the relaxation's first steps. No distortion of lower symmetry was looked for, except any that an order of spins or orbitals brings, so the crystal may be unstable against one.", "The values with spin–orbit coupling rest on a further run, with no atom moved. All the others leave it out. The coupling's change in the states at the Fermi level is only rough, above all near a band's edge, since its tetrahedra aren't corrected for the bands' curvature. The states vary steeply with energy near the Fermi level, so their average can be far from the density at that level itself.", "The hull is built from a list of measured and predicted phases of these elements, in the same method. Most of those were relaxed by a learned potential and then loosely by DFT, which in a few left the potential's cell as it was. Where a further search of such a phase's structure and magnetic order ended lower and lowers the hull, that result counts.", "The states at the Fermi level are averaged over about 0.1 eV. The mesh of k-points doesn't resolve so few, so they and the Sommerfeld coefficient are only rough.", "Through its 6 Te, Sb1 shares edges with 12 Sb, and corners with 6 Sb (Sb–Te–Sb 168 to 180°). Through its 3 Te, Sb2 shares edges with 3 Sb, and corners with 9 Sb (Sb–Te–Sb 73 to 168°). Through their 6 Te, Sb3 and Sb4 each share edges with 9 Sb, and corners with 3 Sb (Sb–Te–Sb 180°).", "The strongest bonds, judged by their lengths, form layers, and the shortest contact between those is Sb–Te at 3.59 Å.", "No moments survive from a start with parallel spins.", "Any gap is under 0.05 eV, as the valence and conduction bands touch or nearly do. They are at most 0.02 eV apart.", "With spin–orbit coupling any gap is at most 0.02 eV.", "Its bands, in r²SCAN+rVV10, touch or overlap only slightly, and that functional can close a real gap."]}, "run_times": {"relaxation_and_ground_state": ["r²SCAN+rVV10 single point, 4 runs (17 atoms, 49 k-points): from 7 s (light settings) to 28 s (spin-polarised) on 4 vCPUs (Intel Xeon 6975P-C), summing to 71 s.", "r²SCAN+rVV10 relaxation, 4 runs (17 atoms): from 14 s (49 k-points, 4 steps) to 82 s (49 k-points, 7 steps) on 4 vCPUs, summing to 2.6 min.", "r²SCAN+rVV10 single point with band energies, 4 runs (17 atoms, 49 k-points): from 21 s (bands at 15 k-points) to 38 s (bands at 14 k-points) on 4 vCPUs, summing to 1.8 min.", "r²SCAN+rVV10 single point with band energies (17 atoms, 49 k-points, bands at 153 k-points): 4 s on one H100 GPU.", "r²SCAN+rVV10 single point with density of states (17 atoms, 49 k-points, 392-point k-mesh for the density of states): 5 s on one H100 GPU.", "r²SCAN+rVV10+SOC single point with density of states (17 atoms, 49 k-points, 392-point k-mesh for the density of states): 15 s on one H100 GPU.", "r²SCAN+rVV10+SOC single point with band energies (17 atoms, 49 k-points, bands at 10 k-points): 38 s on 16 vCPUs (Intel Xeon).", "Together these used 32 vCPU-minutes and 23 s of an H100."]}}